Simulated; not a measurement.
{"formula": "Ca5Ir3O12", "space_group": "P-62m", "property": "surface energy and work function", "of": {"face": "(1 1 -2 0)", "terminations": ["2 O, with 2 Ca at 0.16 Å and O at 0.52 Å beneath it as cut", "2 Ca, with 2 O at 0.14 Å and O at 0.52 Å beneath it as cut"]}, "method": {"name": "r²SCAN on a slab", "program": "dft", "known_error": "In our r²SCAN tests on four faces of Fe and Ni, work functions were 0.25 to 1.0 eV too low, and Fe's mean surface energy matched measurement; other magnets' are untested."}, "notes": ["The slab was started in the crystal's magnetic order, and no other was tried at the face.", "The surface stress is rough: in our test on one face of a metal, it went from 0.8 to 1.9 N/m with the mesh and the thickness.", "The moments are sizes, for each element's outermost atoms, however deep those lie. Each is within a sphere whose radius is about 0.4 of its atom's shortest bond, so a change in that bond at the face changes the value by that alone.", "The cut breaks 24.9 Ca–O (2.38 to 2.73 Å) bonds per nm², for the two new faces together.", "The slab's two sides differ, so its energy and stress are their means, and any pair of numbers is in the order of the terminations.", "The slab is bare and stoichiometric. A learned potential (PET-OMat) chose its cut and starting positions, from which r²SCAN relaxed it, with its middle held. A reconstruction may have been missed, and no other thickness was tried.", "The values leave out spin–orbit coupling.", "The remaining notes are on the crystal's structure and ground state.", "Without a U, r²SCAN can turn an insulating oxide or halide with moments into a metal.", "The magnetic orders were compared without spin–orbit coupling, which is strong on Ir, and can change which is lowest.", "r²SCAN can give a metal moments that are too large, or that the real one lacks, and can choose the wrong order."], "caution": "The crystal's structure or ground state is in some doubt; see the notes after the results.", "structure": {"cell": {"a": 9.393, "c": 3.205}, "sites": [["Ca", "2c", "1/3", "2/3", 0], ["Ca", "3f", 0.285, 0, 0], ["Ir", "3g", 0.6683, 0, 0.5], ["O", "3f", 0.538, 0, 0], ["O", "3f", 0.8017, 0, 0], ["O", "6k", 0.2058, 0.4452, 0.5]], "relaxed_in": "r²SCAN", "starting_structure": "a calculated one from the Open Quantum Materials Database", "slab": {"atoms": 60, "thickness_A": 14.1, "surface_cell": {"a": 3.2, "b": 16.27, "gamma": 90.0}}}, "values": {"mean_surface_energy_J_per_m2": 1.29, "work_function_eV": [4.75, 2.42], "mean_tensile_surface_stress_averaged_over_directions_N_per_m": -0.7, "outer_atoms_move_out_from_slab_middle_A": [{"O": -0.1}, {"Ca": -0.37}], "moment_within_spheres_of_topmost_atoms_μB": [{"Ir": 0.75}, {"Ir": {"least": 0.29, "greatest": 0.76}}], "their_moment_within_spheres_in_the_crystal_μB": [{"Ir": 0.73}, {"Ir": 0.73}]}, "ground_state": {"method": "r²SCAN", "program": "dft", "energy_above_hull_meV_per_atom": 0, "magnetic_order": "ferrimagnetic", "kind_of_order_is_decided_in_this_method": false}, "notes_on_the_results": {"notes": ["The remaining notes are on the crystal's structure and ground state.", "The magnetic order is undecided, since the lowest states are too close to rank with confidence.", "Spin–orbit coupling takes the ground state's density of states at the Fermi level from 0.15 to 0.20 per eV per atom."]}, "run_times": {"this_property": ["The learned potential PET-OMat, first guess at the structure, which DFT may not use (20 atoms): 8 s on 4 vCPUs (AMD EPYC).", "The learned potential PET-OMat, screening and relaxations of candidate slabs, 4 runs: from 87 s (at most 96 atoms, 1 face) to 2.6 min (at most 161 atoms, 3 faces) on 16 vCPUs (AMD EPYC), summing to 8.6 min.", "r²SCAN relaxation in a fixed cell, 3 runs (spin-polarised, cell with vacuum, 5 steps): from 15 min (40 atoms, 48 k-points) to 82 min (80 atoms, 24 k-points) on 16 vCPUs (AMD EPYC), summing to 1.9 h.", "r²SCAN single point, 6 runs (spin-polarised): from 3.7 min (20 atoms, 816 k-points) to 49 min (80 atoms, 51 k-points, cell with vacuum) on 16 vCPUs (AMD EPYC), summing to 82 min.", "Together these used 55 vCPU-hours.", "These runs were for 3 cuts of its faces together."]}}